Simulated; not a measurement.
{"formula": "Li4VI6F", "space_group": "Cm", "property": "electric field gradients and quadrupole couplings", "method": {"name": "r²SCAN+U+rVV10 (U = 1 eV on V)", "program": "dft", "known_error": "In our tests on 74 crystals, none a known magnet or with a U, 83 quadrupole couplings lay typically 10% from the measured ones, but small ones can be far off, and in four salts with nearly degenerate d orbitals Fe's Mössbauer splittings were mostly 1.6 to 3 times too large."}, "notes": ["The gradients are for atoms at rest. Vzz is the tensor's principal value of largest size. A coupling is the size of eQVzz/h, for the isotope's tabulated quadrupole moment Q (Stone, IAEA, INDC(NDS)-0833, 2021). A site's number counts its element's sites in the structure's order.", "Spin–orbit coupling is left out, which can move the gradients at and beside I. In our tests it moved some heavy elements' by next to nothing, and Bi's in Bi₂Se₃ by over half.", "The gradients are those of the magnetic state, whose order, uneven filling of the orbitals or slight distortion can give a site a gradient or an asymmetry that the structure's symmetry forbids. Where it makes a site's atoms differ, the largest is given. An NQR line leaves out the hyperfine field of that order, which would split it.", "The remaining notes are on the crystal's structure and ground state.", "In our tests on five chlorides and bromides, the gap in r²SCAN with a U was up to 1.5 eV too narrow. We have tested no fluoride, whose gap may be several eV too narrow.", "With spin–orbit coupling a gap in r²SCAN+U+rVV10 is usually too narrow, so it needn't be nearer the real one than the gap without.", "r²SCAN+U+rVV10 can choose the wrong magnetic order, or give one to a crystal that really has none.", "With a U, an order of the d orbitals can distort a crystal far more than it really does."], "caution": "Some of these results are doubtful; see the notes after them.", "structure": {"cell": {"a": 13.402, "b": 8.089, "c": 7.874, "beta": 124.89}, "sites": [["Li", "2a", 0, 0, 0], ["Li", "2a", 0.1813, 0, 0.9131], ["Li", "4b", 0.2596, 0.1831, 0.3144], ["V", "2a", 0.4362, 0, 0.9144], ["I", "2a", 0.1923, 0, 0.5676], ["I", "2a", 0.6693, 0, 0.2676], ["I", "4b", 0.3767, 0.2485, 0.0899], ["I", "4b", 0.4852, 0.2408, 0.7181], ["F", "2a", 0.1743, 0, 0.1421]], "relaxed_in": "r²SCAN+U+rVV10 (U = 1 eV on V)", "starting_structure": "a calculated one, made by putting other elements into a structure from the Materials Project or the Crystallography Open Database and relaxing it with the learned potential PET-OMat"}, "values": {"sites": {"Li1": {"Vzz_1e21_V_per_m2": -0.118, "asymmetry": 0.16, "isotope": "7Li", "quadrupole_coupling_size_MHz": 0.114, "highest_NQR_line_MHz": 0.057}, "Li2": {"Vzz_1e21_V_per_m2": -0.17, "asymmetry": 0.21, "isotope": "7Li", "quadrupole_coupling_size_MHz": 0.164, "highest_NQR_line_MHz": 0.083}, "Li3": {"Vzz_1e21_V_per_m2": -0.167, "asymmetry": 0.15, "isotope": "7Li", "quadrupole_coupling_size_MHz": 0.162, "highest_NQR_line_MHz": 0.081}, "V": {"Vzz_1e21_V_per_m2": 6.61, "asymmetry": 0.67, "isotope": "51V", "quadrupole_coupling_size_MHz": 8.31, "highest_NQR_line_MHz": 1.7}, "I1": {"Vzz_1e21_V_per_m2": 27.4, "asymmetry": 0.93, "Vzz_axis": "towards a neighbouring V", "isotope": "127I", "quadrupole_coupling_size_MHz": 456, "highest_NQR_line_MHz": 122}, "I2": {"Vzz_1e21_V_per_m2": 26.1, "asymmetry": 0.6, "Vzz_axis": "towards a neighbouring V", "isotope": "127I", "quadrupole_coupling_size_MHz": 433, "highest_NQR_line_MHz": 123}, "I3": {"Vzz_1e21_V_per_m2": -28.9, "asymmetry": 0.92, "Vzz_axis": "at 88° to its shortest bond (to V)", "isotope": "127I", "quadrupole_coupling_size_MHz": 481, "highest_NQR_line_MHz": 129}, "I4": {"Vzz_1e21_V_per_m2": 25.8, "asymmetry": 0.66, "Vzz_axis": "towards a neighbouring V", "isotope": "127I", "quadrupole_coupling_size_MHz": 430, "highest_NQR_line_MHz": 120}, "F": {"Vzz_1e21_V_per_m2": -1.34, "asymmetry": 0.99}}}, "ground_state": {"method": "r²SCAN+U+rVV10", "program": "dft", "energy_above_hull_meV_per_atom": 69, "magnetic_order": "antiferromagnetic", "kind_of_order_is_decided_in_this_method": false}, "notes_on_the_results": {"notes": ["By Löwdin's projections, I1's p orbital along the axis of Vzz holds 1.71 electrons, and the two across it 1.89 each on average; I2's p orbital along the axis of Vzz holds 1.69 electrons, and the two across it 1.89 each on average; I3's p orbital along the axis of Vzz holds 1.95 electrons, and the two across it 1.78 each on average. These counts move charge from anions to cations, so they compare only between sites with like neighbours, and to about 0.03 electron. In our tests an imbalance of under 0.2 electron followed the gradient poorly.", "Where the asymmetry is near 1, Vzz's sign and axis say little.", "The remaining notes are on the crystal's structure and ground state.", "The crystal's relaxation began in space group F-43m with 12 atoms in the primitive cell, and didn't keep that symmetry.", "The magnetic order is undecided, since the lowest states are too close to rank with confidence. The spins lie 7.8 Å or more apart and hardly couple, so they would be paramagnetic at all but the lowest temperatures.", "The gap depends on the order: in r²SCAN+U+rVV10 and on the same k-points, another state, with a net moment of 2.0 μB per formula unit, has a gap that is 0.06 eV narrower.", "The electrons with a U may settle in several states, and this is the lowest that a search found in this cell.", "The ground state's band edges weren't searched for again with spin–orbit coupling, so its gap with that may be too wide."]}, "run_times": {"this_property": ["r²SCAN+U+rVV10 single point with electric field gradients (24 atoms, 64 k-points, spin-polarised): 4.3 min on 16 vCPUs (Intel Xeon).", "r²SCAN+U+rVV10 single point (24 atoms, 64 k-points, spin-polarised): 3.6 min on 16 vCPUs (Intel Xeon).", "Together these used 2.1 vCPU-hours."]}}